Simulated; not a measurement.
{"formula": "Sr3Ir2O7", "space_group": "I4/mmm", "property": "altermagnetism and spin splitting", "method": {"name": "r²SCAN", "program": "dft", "known_error": "Its classing of a given order agreed with a second analysis for all 137 antiferromagnets in our tests, so it is as sure as the calculated order and structure."}, "notes": ["These values belong to the calculated collinear order, which may well not be the real one, and another order would have others.", "The values leave out spin–orbit coupling.", "The remaining notes are on the crystal's structure and ground state.", "Without a U, r²SCAN can turn an insulating oxide or halide with moments into a metal.", "r²SCAN can give a metal moments that are too large, or that the real one lacks, and can choose the wrong order."], "caution": "The crystal's structure or ground state is in some doubt; see the notes after the results.", "values": {"is_altermagnet": false, "largest_spin_moment_within_a_sphere_μB": 0.43}, "measured": ["Measured on Sr3Ir2O7 (bilayer Ruddlesden-Popper, Ccce): ordered moment 0.35 μB (single crystal, for Ir, single-crystal neutron diffraction).", "Measured on Sr3Ir2O7 (Ccce): ordered moment 0.36 μB (for Ir)."], "structure": {"cell": {"a": 3.925, "c": 20.625}, "sites": [["Sr", "2a", 0, 0, 0], ["Sr", "4e", 0, 0, 0.1849], ["Ir", "4e", 0, 0, 0.4005], ["O", "2b", 0, 0, 0.5], ["O", "4e", 0, 0, 0.3026], ["O", "8g", 0, 0.5, 0.0967]], "relaxed_in": "r²SCAN", "starting_structure": "a calculated one from the Materials Project"}, "ground_state": {"method": "r²SCAN", "program": "dft", "energy_above_hull_meV_per_atom": 66, "magnetic_order": "antiferromagnetic", "kind_of_order_is_decided_in_this_method": false}, "notes_on_the_results": {"notes": ["In the calculated order, spins are parallel out to 3.92 Å, and opposed in all of the Ir–Ir pairs at 4.11 Å and in none at 5.55 Å. The real crystal's pattern can be another.", "It isn't an altermagnet, since an inversion takes one spin's atoms to the other's, which makes the two spins' bands the same at every k-point. None of the orders that were searched is one.", "The remaining notes are on the crystal's structure and ground state.", "The crystal's relaxation began in space group C2/m with 12 atoms in the primitive cell, and ended within 0.03 Å of the higher symmetry of space group I4/mmm.", "Another structure of this formula, one from the Materials Project in space group Ccce, lies 36 meV per atom below the crystal.", "The magnetic order is undecided, since the lowest states are too close to rank with confidence.", "Spin–orbit coupling takes the ground state's density of states at the Fermi level from 0.35 to 0.44 per eV per atom.", "The moments vanish in a run with spin–orbit coupling, so the magnetic order that is given may exist only without it."]}}